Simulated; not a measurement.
{"formula": "Pd6Ag5Bi", "space_group": "Immm", "property": "Bader charges", "method": {"name": "r²SCAN, with Bader's analysis of the density", "program": "our DFT code", "known_error": "In our tests on over 100 crystals, our DFT code's and VASP's mean charges of an element differed by 0.01 e in the median, and by about 0.3 e at most, in perchlorates, where our DFT code's match a calculation with all the electrons."}, "notes": ["A Bader charge is not an oxidation state: in a salt it's usually smaller, and in an alloy it also counts how the atoms share the space.", "Our own script averages the atoms' charges, and gives any maximum of the density on a bond between two like atoms of a non-metal or metalloid to those atoms.", "Electrons between the atoms, as in an electride, count as an atom's unless the density has a maximum there.", "The values leave out spin–orbit coupling."], "structure": {"cell": {"a": 4.253, "b": 7.427, "c": 12.654}, "sites": [["Pd", "4g", 0, 0.2576, 0], ["Pd", "8l", 0, 0.2438, 0.3351], ["Ag", "2b", 0, 0.5, 0.5], ["Ag", "4i", 0, 0, 0.1627], ["Ag", "4j", 0.5, 0, 0.3191], ["Bi", "2c", 0.5, 0.5, 0]], "relaxed_in": "r²SCAN", "starting_structure": "a calculated one from the Alexandria database"}, "values": {"mean_charges_e": {"Pd": -0.19, "Ag": 0.1, "Bi": 0.65}, "mean_basin_volumes_Å3": {"Pd": 16.9, "Ag": 16.1, "Bi": 18.5}}, "ground_state": {"method": "r²SCAN", "program": "our DFT code", "energy_above_hull_meV_per_atom": 7, "magnetic_order": "none"}, "run_times": {"this_property": ["Our DFT code, r²SCAN single point with Bader charges (12 atoms, 480 k-points): 17 s on 16 vCPUs (AMD EPYC)."]}}